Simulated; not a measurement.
{"formula": "Cd6TiO8", "space_group": "Fm-3m", "property": "spin–orbit splittings at the band edges", "method": {"name": "r²SCAN with spin–orbit coupling", "program": "dft", "known_error": "In our tests on 11 semiconductors with no atom heavier than tellurium, r²SCAN's split-off energies were typically 5% under the measured ones (in Carrier and Wei, arXiv:cond-mat/0403409), while its gaps are usually too narrow, and its spin splittings have had only one test against measurement (Sakano et al., arXiv:1205.3005)."}, "notes": ["The bands, and so the gap, were made self-consistent with spin–orbit coupling, with no atom moved.", "The crystal has an inversion, which with time reversal keeps every level twofold, so no band's spins are split."], "values": {"r²SCAN_gap_without_the_coupling_eV": 0.82, "r²SCAN_gap_with_the_coupling_eV": 0.81, "valence_top_at": "Γ", "conduction_bottom_at": "Γ", "valence_split_off_energy_eV": 0.019, "valence_spin_splitting_meV": 0, "valence_spin_splitting_coefficient_α_eV_Å": 0, "conduction_spin_splitting_meV": 0, "conduction_spin_splitting_coefficient_α_eV_Å": 0}, "structure": {"cell": {"a": 9.302}, "sites": [["Cd", "24d", 0, 0.25, 0.25], ["Ti", "4a", 0, 0, 0], ["O", "8c", 0.25, 0.25, 0.25], ["O", "24e", 0.2144, 0, 0]], "relaxed_in": "r²SCAN", "starting_structure": "a calculated one from the Alexandria database"}, "ground_state": {"method": "r²SCAN", "program": "dft", "energy_above_hull_meV_per_atom": 52, "magnetic_order": "none"}, "notes_on_the_results": {"notes": ["Without the coupling, the valence edge at Γ is a threefold level. With it, the edge there is twofold, counting spins, and a fourfold level lies 19 meV lower, which is the split-off energy. The coupling has the reverse of its sign in p orbitals, so papers often give this energy a minus sign.", "Without the coupling, the conduction edge isn't a threefold level that lies clear of the other bands, so it gets no split-off energy.", "The remaining notes are on the crystal's structure and ground state.", "At its size, the gap in r²SCAN is typically 20 to 40% too narrow, by our tests, and can be under half the real one."]}, "run_times": {"this_property": ["r²SCAN+SOC single point with band energies (15 atoms, 4×4×4 k-mesh, with a search for the band edges over many further k-points): 22 s on 16 vCPUs (Intel Xeon)."]}}